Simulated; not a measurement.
{"material": "amorphous Al₀.₉Zn₀.₁O₁.₄₅ on 4H-SiC", "family": "amorphous insulators on GaN and silicon carbide", "design": {"channel": "4H-SiC", "host": "Al", "guest": "Zn", "share": 0.1, "nitrogen": 0}, "what": "one cell of amorphous Al₀.₉Zn₀.₁O₁.₄₅", "formula": "Al46Zn5O74", "method": "Quenched from the melt with the learned potential PET-MAD, which also gave the vibrations, and relaxed with its cell in r²SCAN (our DFT code). The gap with vibrations is from one snapshot, so its difference from the gap at rest is noisy. A gap is at Γ. It passes over one filled level for every 20 anions, and up to as many empty ones that are spread over fewer than ten atoms. Our DFT code is version 0.2.0, and VASP is version 6.6.1, in our patched build r10. PET-MAD gives forces in two ways, as the gradient of its energy and by a quicker direct prediction, which needn't agree with it. This cell was quenched with the gradient, and the glasses in the method's own check against measurements with the direct forces. The optical permittivity is from r²SCAN in VASP.", "check_against_measurements": {"summary": "Barriers for holes were compared with 18 photoemission values from three groups, mostly of simple oxides on GaN. A change of insulator within one group's values was 0.63 eV off, against 1.03 eV for predicting no change, but among the metal oxides alone it was hardly better than predicting no change. Barriers for electrons failed the same check (1.6 eV off, no better than no change), and oxynitrides, the interface's own dipole and the other properties are unchecked.", "properties": {"barrier for holes": {"bar": "missed, with an error in a change of 0.63 eV, where 0.5 was allowed and predicting no change gives 1.03", "least_change_taken_as_resolved": "0.65 eV"}}, "failed": {"barrier for electrons": "an error in a change of 1.63 eV, against a bar of 0.50 and 1.60 for predicting no change"}}, "known_limit": "Against 12 measured cases on GaN and SiC, ten of this method's conduction edges were within about 0.8 eV, as often high as low. MgO's was about 3 eV too low, and that of an oxide of Al and Ti 1.5 eV too high. So a change in the barrier for electrons between insulators was no better than predicting none.", "caveats": ["By our own rule, a cell is partly crystallised if its cations' strongest Bragg peak is over half a perfect crystal's. Glassy ones have 0.15 to 0.4 of it, and some lie between.", "The hybrid's gaps of these glasses can miss those of real films by about 2 eV either way. Silica's is 9.9 eV against a measured 8.9 (Afanas'ev and Stesmans, 2000), and MgO's barriers on GaN are 2.3 eV for holes and 0.1 for electrons, against a measured 1.2 and 2.8 (Supardan and colleagues, 2019)."], "quench_ps": 14.1, "partly_crystallised": false, "density_g_cm3": 3.371, "optical_permittivity_zz": 2.865, "gap_ev": {"r2scan": 3.949, "hse06": 5.081, "dielectric_dependent_pbe0": 6.823, "dielectric_dependent_pbe0_with_vibrations": 6.535}, "cations": {"Al": {"anions_around": 4.652, "median_bond_angstrom": 1.816}, "Zn": {"anions_around": 3.6, "median_bond_angstrom": 1.962}}, "largest_force_left_ev_angstrom": 0.063, "structure_from_learned_potential": {"lattice_angstrom": [[11.08, 0.0, 0.0], [0.0, 11.08, 0.0], [0.0, 0.0, 11.08]], "sites_fractional": [["O", 0.1312, 0.5257, 0.0068], ["O", 0.1211, 0.9948, 0.2771], ["Al", 0.5875, 0.2042, 0.8769], ["O", 0.8572, 0.3448, 0.3972], ["Al", 0.6859, 0.6149, 0.8666], ["O", 0.154, 0.6216, 0.577], ["O", 0.8627, 0.1344, 0.9505], ["Al", 0.53, 0.1455, 0.3944], ["Al", 0.6981, 0.1983, 0.6307], ["O", 0.7822, 0.6985, 0.7747], ["O", 0.2247, 0.885, 0.5093], ["O", 0.2534, 0.4096, 0.4461], ["Al", 0.518, 0.8963, 0.5369], ["Al", 0.8042, 0.6279, 0.4707], ["O", 0.9645, 0.3627, 0.9758], ["Al", 0.2641, 0.8812, 0.8937], ["O", 0.1447, 0.6752, 0.1786], ["Zn", 0.5771, 0.4576, 0.6342], ["O", 0.7667, 0.7514, 0.1069], ["Al", 0.0103, 0.903, 0.7538], ["O", 0.0157, 0.7893, 0.3312], ["O", 0.1642, 0.2587, 0.8219], ["O", 0.9225, 0.1599, 0.211], ["Al", 0.0182, 0.6372, 0.2646], ["O", 0.782, 0.5306, 0.965], ["O", 0.6757, 0.9268, 0.5427], ["Al", 0.125, 0.4941, 0.4909], ["O", 0.0413, 0.0121, 0.6311], ["O", 0.2769, 0.1396, 0.6022], ["O", 0.2962, 0.851, 0.2377], ["O", 0.8644, 0.5248, 0.5769], ["Al", 0.6336, 0.8286, 0.0484], ["Al", 0.7232, 0.9848, 0.4029], ["O", 0.3102, 0.0426, 0.9352], ["O", 0.9638, 0.5134, 0.1548], ["O", 0.5634, 0.5745, 0.762], ["Al", 0.8011, 0.2383, 0.2882], ["Al", 0.2956, 0.6753, 0.2327], ["O", 0.5625, 0.7313, 0.1926], ["O", 0.9857, 0.5353, 0.8012], ["Al", 0.9545, 0.072, 0.0637], ["O", 0.5576, 0.1727, 0.55], ["Al", 0.8766, 0.8292, 0.0101], ["Zn", 0.1849, 0.2639, 0.5178], ["O", 0.9173, 0.3121, 0.7459], ["O", 0.5145, 0.9838, 0.3939], ["Al", 0.3906, 0.4165, 0.3634], ["O", 0.3497, 0.6326, 0.0773], ["Al", 0.7094, 0.4153, 0.0513], ["O", 0.8432, 0.938, 0.7171], ["Al", 0.7464, 0.8258, 0.6614], ["O", 0.4911, 0.4777, 0.4855], ["Al", 0.2794, 0.7267, 0.5334], ["Al", 0.4307, 0.366, 0.0533], ["O", 0.3788, 0.3801, 0.2038], ["O", 0.3928, 0.4523, 0.9248], ["O", 0.7024, 0.3119, 0.928], ["O", 0.538, 0.0497, 0.8909], ["O", 0.9209, 0.9322, 0.1325], ["O", 0.6571, 0.6547, 0.4085], ["O", 0.8858, 0.0047, 0.4078], ["Al", 0.468, 0.706, 0.766], ["Al", 0.8745, 0.3571, 0.5846], ["O", 0.4679, 0.2498, 0.762], ["O", 0.9717, 0.7009, 0.9946], ["O", 0.7539, 0.8639, 0.3064], ["Al", 0.1676, 0.6446, 0.7364], ["Al", 0.8892, 0.4564, 0.2843], ["O", 0.2331, 0.6971, 0.3829], ["O", 0.1539, 0.2655, 0.2408], ["O", 0.0324, 0.7473, 0.724], ["Al", 0.5045, 0.6251, 0.4222], ["Zn", 0.1008, 0.3756, 0.1033], ["O", 0.7035, 0.1327, 0.7747], ["Al", 0.064, 0.1476, 0.291], ["Al", 0.2704, 0.5497, 0.9392], ["Al", 0.9121, 0.6399, 0.6953], ["O", 0.5795, 0.6965, 0.9599], ["O", 0.5822, 0.8164, 0.7095], ["O", 0.4467, 0.7582, 0.4919], ["O", 0.8382, 0.1827, 0.5631], ["Zn", 0.3218, 0.3474, 0.8006], ["O", 0.0623, 0.1657, 0.4458], ["O", 0.3424, 0.0802, 0.1654], ["Al", 0.1266, 0.7096, 0.0248], ["Al", 0.4291, 0.1488, 0.6446], ["O", 0.0294, 0.5157, 0.3685], ["Al", 0.3078, 0.2352, 0.2079], ["Al", 0.9532, 0.0854, 0.5267], ["O", 0.4448, 0.9885, 0.6537], ["O", 0.7345, 0.9027, 0.9445], ["O", 0.3315, 0.6927, 0.6842], ["Al", 0.9562, 0.5323, 0.9763], ["O", 0.5041, 0.224, 0.0214], ["O", 0.8428, 0.7453, 0.5635], ["O", 0.5643, 0.4711, 0.0838], ["O", 0.0601, 0.3822, 0.593], ["O", 0.531, 0.9449, 0.0953], ["O", 0.413, 0.8315, 0.86], ["O", 0.7088, 0.3546, 0.6292], ["O", 0.1107, 0.095, 0.0555], ["Al", 0.4467, 0.0679, 0.0287], ["Al", 0.5064, 0.6198, 0.0877], ["Al", 0.2003, 0.9964, 0.6232], ["O", 0.2099, 0.4876, 0.78], ["Al", 0.9139, 0.901, 0.2879], ["O", 0.8421, 0.6177, 0.3109], ["O", 0.7716, 0.3646, 0.1904], ["O", 0.184, 0.926, 0.7661], ["O", 0.1834, 0.8635, 0.031], ["O", 0.4121, 0.5799, 0.3021], ["O", 0.409, 0.2361, 0.3574], ["O", 0.2757, 0.2775, 0.0413], ["Al", 0.8069, 0.0148, 0.8527], ["Al", 0.2059, 0.1685, 0.9476], ["O", 0.6841, 0.1371, 0.3385], ["Zn", 0.4619, 0.9016, 0.2468], ["Al", 0.1713, 0.8493, 0.3555], ["Al", 0.5081, 0.9365, 0.792], ["Al", 0.2131, 0.9773, 0.1406], ["Al", 0.7141, 0.7172, 0.2571], ["Al", 0.0646, 0.389, 0.766], ["Al", 0.8585, 0.2822, 0.8886], ["O", 0.958, 0.9357, 0.9059], ["O", 0.2169, 0.6986, 0.886]]}, "structure_after_r2scan": {"lattice_angstrom": [[11.076, 0.068, -0.22], [0.068, 10.98, 0.069], [-0.22, 0.069, 11.153]], "sites_fractional": [["O", 0.1298, 0.5247, 0.0078], ["O", 0.1301, 0.9983, 0.276], ["Al", 0.5876, 0.208, 0.8731], ["O", 0.8584, 0.3458, 0.399], ["Al", 0.688, 0.6142, 0.8639], ["O", 0.1587, 0.6254, 0.5762], ["O", 0.8629, 0.1331, 0.9502], ["Al", 0.5291, 0.1463, 0.3945], ["Al", 0.7004, 0.1963, 0.6301], ["O", 0.7825, 0.6968, 0.7736], ["O", 0.2265, 0.887, 0.5094], ["O", 0.2537, 0.4098, 0.4513], ["Al", 0.5181, 0.8937, 0.5378], ["Al", 0.8034, 0.6271, 0.4698], ["O", 0.9607, 0.3599, 0.9838], ["Al", 0.2657, 0.8818, 0.8965], ["O", 0.146, 0.6749, 0.1787], ["Zn", 0.573, 0.4495, 0.6419], ["O", 0.7686, 0.7525, 0.1064], ["Al", 0.0087, 0.9002, 0.7525], ["O", 0.0152, 0.7921, 0.3259], ["O", 0.1647, 0.2634, 0.8258], ["O", 0.9238, 0.1626, 0.2143], ["Al", 0.0224, 0.6378, 0.264], ["O", 0.7816, 0.5318, 0.9679], ["O", 0.6752, 0.9219, 0.5413], ["Al", 0.1267, 0.4958, 0.4952], ["O", 0.039, 0.0056, 0.6268], ["O", 0.2734, 0.1398, 0.6085], ["O", 0.3007, 0.8509, 0.2385], ["O", 0.8657, 0.5226, 0.5774], ["Al", 0.6343, 0.8285, 0.0435], ["Al", 0.7137, 0.9809, 0.4004], ["O", 0.3059, 0.045, 0.9401], ["O", 0.9654, 0.5143, 0.1577], ["O", 0.5643, 0.5711, 0.7626], ["Al", 0.8007, 0.2385, 0.2914], ["Al", 0.2978, 0.6777, 0.2341], ["O", 0.563, 0.7273, 0.1815], ["O", 0.9752, 0.528, 0.807], ["Al", 0.9533, 0.0801, 0.0716], ["O", 0.5584, 0.1717, 0.5493], ["Al", 0.8769, 0.8306, 0.0093], ["Zn", 0.1815, 0.2639, 0.5195], ["O", 0.9196, 0.3073, 0.7467], ["O", 0.5202, 0.9823, 0.3909], ["Al", 0.3882, 0.4151, 0.3678], ["O", 0.3478, 0.6307, 0.078], ["Al", 0.7108, 0.4144, 0.0497], ["O", 0.8419, 0.9387, 0.7151], ["Al", 0.7464, 0.8244, 0.6613], ["O", 0.4931, 0.4717, 0.4879], ["Al", 0.2832, 0.7271, 0.5332], ["Al", 0.4323, 0.3648, 0.0569], ["O", 0.392, 0.3747, 0.2091], ["O", 0.3903, 0.4518, 0.9267], ["O", 0.7034, 0.3141, 0.9244], ["O", 0.5297, 0.0565, 0.8833], ["O", 0.9172, 0.9364, 0.1317], ["O", 0.6552, 0.6529, 0.4045], ["O", 0.8783, 0.0033, 0.4035], ["Al", 0.4716, 0.7066, 0.7742], ["Al", 0.8735, 0.3549, 0.584], ["O", 0.4691, 0.2611, 0.7521], ["O", 0.9717, 0.7009, 0.9947], ["O", 0.7459, 0.8627, 0.3022], ["Al", 0.1754, 0.6529, 0.7335], ["Al", 0.8905, 0.4575, 0.2853], ["O", 0.2336, 0.6994, 0.3828], ["O", 0.1582, 0.2661, 0.2439], ["O", 0.0321, 0.7422, 0.7243], ["Al", 0.5056, 0.6208, 0.4258], ["Zn", 0.0984, 0.3779, 0.1102], ["O", 0.7021, 0.1321, 0.7745], ["Al", 0.0686, 0.1488, 0.2933], ["Al", 0.2657, 0.5474, 0.9395], ["Al", 0.9105, 0.6359, 0.6969], ["O", 0.577, 0.696, 0.9509], ["O", 0.5819, 0.8167, 0.7105], ["O", 0.4483, 0.7542, 0.4955], ["O", 0.838, 0.1807, 0.5625], ["Zn", 0.321, 0.3493, 0.7994], ["O", 0.0595, 0.163, 0.4461], ["O", 0.3503, 0.0791, 0.166], ["Al", 0.1281, 0.7097, 0.0245], ["Al", 0.4292, 0.1524, 0.6396], ["O", 0.0312, 0.5167, 0.3704], ["Al", 0.3115, 0.2337, 0.212], ["Al", 0.9498, 0.0822, 0.5218], ["O", 0.4463, 0.9901, 0.6472], ["O", 0.7322, 0.9025, 0.9394], ["O", 0.3346, 0.6961, 0.6877], ["Al", 0.9549, 0.5314, 0.977], ["O", 0.5078, 0.2258, 0.0176], ["O", 0.8405, 0.7432, 0.5652], ["O", 0.5661, 0.4704, 0.0814], ["O", 0.0615, 0.3832, 0.5954], ["O", 0.5359, 0.9474, 0.0911], ["O", 0.4147, 0.8373, 0.8598], ["O", 0.7105, 0.3533, 0.6274], ["O", 0.1096, 0.0983, 0.0582], ["Al", 0.4486, 0.0711, 0.024], ["Al", 0.5048, 0.6191, 0.0779], ["Al", 0.1985, 0.9947, 0.6243], ["O", 0.2051, 0.4928, 0.7817], ["Al", 0.9034, 0.8995, 0.2848], ["O", 0.84, 0.6171, 0.3116], ["O", 0.7736, 0.3655, 0.1907], ["O", 0.1835, 0.9229, 0.7662], ["O", 0.1866, 0.8642, 0.0314], ["O", 0.4088, 0.5784, 0.3071], ["O", 0.3989, 0.23, 0.3658], ["O", 0.2778, 0.2787, 0.0476], ["Al", 0.8096, 0.013, 0.8509], ["Al", 0.2034, 0.1729, 0.9529], ["O", 0.68, 0.1401, 0.3367], ["Zn", 0.4632, 0.9095, 0.2396], ["Al", 0.1728, 0.8519, 0.3541], ["Al", 0.5087, 0.9386, 0.7883], ["Al", 0.217, 0.9787, 0.1401], ["Al", 0.7112, 0.7136, 0.253], ["Al", 0.0631, 0.3905, 0.7654], ["Al", 0.8596, 0.2825, 0.8872], ["O", 0.9582, 0.9305, 0.9029], ["O", 0.218, 0.7009, 0.8872]]}, "run_times": ["r²SCAN and HSE06 on the channel's crystal in our DFT code (8 atoms): 8 s on 16 vCPUs (Intel Xeon).", "melt and quench of the insulator on the channel with PET-MAD, 10 runs (300 atoms): 976 to 2,185 s each on 16 vCPUs (AMD EPYC).", "r²SCAN relaxation of the stack in our DFT code, 10 runs (396 atoms): 149 to 284 s each on 16 vCPUs (AMD EPYC, Intel Xeon).", "melt, quench and vibrations of the glass with PET-MAD, on its energy's gradient, 6 runs (125 atoms): 4,056 to 4,345 s each on 4 vCPUs (AMD EPYC).", "r²SCAN relaxation of the glass in our DFT code, 6 runs (125 atoms): 143 to 353 s each on 16 vCPUs (AMD EPYC, Intel Xeon).", "levels of the glass in our DFT code, once with HSE06 and twice with dielectric-dependent PBE0, 6 runs (125 atoms): 136 to 232 s each on 16 vCPUs (AMD EPYC, Intel Xeon)."]}